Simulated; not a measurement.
{"fragment": "MoO(NH)", "formula": "MoHNO", "face": "β-Mo₂N(001)", "about": "Part of a network of reactions for the thermal atomic layer deposition of Mo2N on itself. The slab was cut from the crystal at rev-vdW-DF2's lattice (a = 4.244, c = 7.987 Å), and is 10.3 Å thick, with its lowest 67% of atoms held and Mo and N outermost. In rev-vdW-DF2 it had the lowest surface energy of 12 endings with the film's own formula, of 8 low-index faces that aren't polar, each in its smallest cell. In rev-vdW-DF2's tests of this slab with Cl, CO and an adatom, a finer k-mesh than the energies' moved an energy of adsorption by up to 0.03 eV (1.3%), a wider cell (where the site was the same) by 0.01 eV (0.4%), and more held layers by 0.01 eV (0.6%), where the percentages are of those energies' mean size. In rev-vdW-DF2 3.5% of the bulk crystal's phonon modes are imaginary, down to 125i cm⁻¹, so it may distort, though this slab didn't. By that functional's static energies this ending would take up more N wherever the film is stable, so a lone fragment here binds to a face that would probably be partly covered. Vibrations are taken on a rigid slab, so by the reduced mass the stretch of a bond to one of its N, other than H's, can be a quarter or more too low. The film is taken to be this form of the crystal, though it may grow in another, or be amorphous.", "method": "Plane-wave PAW DFT. rev-vdW-DF2 made the structures and vibrations, from starts that learned potentials proposed, and r²SCAN+rVV10, optB88-vdW and RPBE are single points on those structures. optB88-vdW is close kin to rev-vdW-DF2, so their agreement shows little, and RPBE has no dispersion, so it binds large fragments too weakly. A star marks what is adsorbed. Each fragment is alone in its cell on a clean face, where a film that grows is crowded and rough. Energies are electronic, with no zero-point energy unless they say so. The slab is Mo72N36, with its lowest 72 atoms held, in a cell of 1.08 nm² by 27.5 Å, with a dipole correction. Its k-mesh is 2×2 shifted for structures and 3×3 shifted for energies, which are extrapolated from a Gaussian smearing of 0.2 eV. Each energy had a search for lower electronic states. rev-vdW-DF2's also tested for a magnet, and the other methods have spin only where it found one. Free molecules and solids were relaxed in rev-vdW-DF2 too, in cells and meshes of their own, and each method has one cutoff for them and the slab. Atoms count as bonded within 1.22 times the sum of their covalent radii plus 0.1 Å, and hollows of different stacking aren't told apart. Wavenumbers are with the slab held still, so by the reduced mass the stretch of a bond to one of its atoms is too low, by up to about half where that atom is much the lighter.", "search": "The learned potential PET-MAD relaxed 112 starts, which were made by docking it at random sites. It then tried 64 changes to the lowest. Another learned potential relaxed 144 more starts. DFT relaxed 4 of the proposed structures.", "known_errors": ["Against 9 binding energies of H, O and small molecules on Ru, Rh and Ir, derived from measurements, the mean absolute error was 0.33 eV (29% of the mean size) in rev-vdW-DF2, 0.49 (43%) in r²SCAN+rVV10, 0.33 (29%) in optB88-vdW and 0.29 (25%) in RPBE. In rev-vdW-DF2, all of them were too strong. RPBE's error is mostly that of NH₃ and two alkanes, which it binds too weakly or not at all. In rev-vdW-DF2, 7 differences between them of over 0.2 eV (0.61 on average) were 25% off, and 100% had the right sign. So rev-vdW-DF2 missed our pass mark (0.2 eV and 25%, with differences under 50% off and 85% right in sign). Trends between faces are barely tested. No measured case had a halogen, a precursor or a large ligand, or was on Mo or a compound.", "In all 26 whole reactions that were checked against tabulated enthalpies (of metal halides, carbonyls and RuO₄), all four methods put the way from the gaseous precursor to the film too far uphill, by a mean 1.6 to 1.9 eV a molecule (47% to 57% of the mean size). Their spread doesn't show this error, and how it's shared among the steps is unknown.", "A random 75 early fragments were searched again, about three times as hard and from another seed. In rev-vdW-DF2 that found a state over 0.1 eV lower (3% of a mean formation energy) in 6 of them, by at most 0.8 eV. The larger ones among them had had about 50 to 65 starts on PET-MAD, where later ones have 112."], "formation_energy_eV": {"reaction": "Mo(solid) + NH3(g) + H2O(g) → MoO(NH)* + 2 H2(g)", "rev-vdW-DF2": -1.41, "r²SCAN+rVV10": -1.42, "optB88-vdW": -1.6, "RPBE": -0.64, "range": "0.96 eV, 76% of their mean size (0.19 eV without RPBE)", "signs": "agree"}, "in_rev-vdW-DF2": {"bonded": "Mo to 4 Mo; N to 1 Mo; O to 1 Mo", "bonds_to_the_slab_Å": {"Mo1–Mo(s)": [2.65, 2.65, 2.74, 2.74], "N2–Mo(s)": [2.09], "O4–Mo(s)": [2.02]}, "own_bonds_Å": {"Mo1–N2": 1.9, "N2–H3": 1.02, "Mo1–O4": 1.86}, "bader_charge_e": -0.88, "bader_charges_e": {"Mo1": 0.96, "N2": -1.2, "H3": 0.37, "O4": -1.0}, "work_function_eV": {"clean": 4.15, "with_it": 4.24}, "d_band_centre_of_the_bonded_atoms_when_clean_eV": -0.3, "largest_move_of_a_slab_atom_Å": 0.13, "wavenumbers_cm-1": "115 144 192 209 244 375 388 541 668 722 733 3427", "poses_and_their_eV_above_it_on_the_structures_mesh": [["Mo to 4 Mo; N to 1 Mo; O to 1 Mo", 0.0], ["Mo to 4 Mo; N to 1 Mo; O to 1 Mo", 0.18], ["Mo to 4 Mo; N to 2 Mo", 0.99]], "structure_Å": "Mo1 0.00 0.00 1.50; N2 1.33 1.32 1.86; H3 1.87 1.86 2.54; O4 -1.31 -1.30 1.77; Mo(s) 1.52 1.51 -0.21; Mo(s) -1.51 -1.49 -0.24; Mo(s) 1.43 -1.41 -0.23; Mo(s) -1.40 1.44 -0.23"}, "run_times": ["a search for a fragment's poses with the learned potential PET-MAD (112 atoms): 1,291 s on 16 vCPUs (AMD EPYC).", "relaxations with a learned potential, and not DFT (112 atoms): 9 s on one shared H100.", "rev-vdW-DF2 relaxation of a slab, 5 runs (108 to 112 atoms): 56 to 1,270 s each on 16 vCPUs (AMD EPYC, Intel Xeon).", "rev-vdW-DF2 single point on a slab, with a search for lower electronic states, 3 runs (108 to 112 atoms): 31 to 1,487 s each on 16 vCPUs (AMD EPYC, Intel Xeon).", "r²SCAN+rVV10 single point on a slab, with a search for lower electronic states, 2 runs (108 to 112 atoms): 213 to 227 s each on 16 vCPUs (AMD EPYC).", "optB88-vdW single point on a slab, with a search for lower electronic states, 2 runs (108 to 112 atoms): 95 to 164 s each on 16 vCPUs (Intel Xeon).", "RPBE single point on a slab, with a search for lower electronic states, 2 runs (108 to 112 atoms): 122 to 183 s each on 16 vCPUs (Intel Xeon).", "rev-vdW-DF2 force constants of an adsorbate by finite differences in the DFT code (112 atoms): 1,481 s on 16 vCPUs (Intel Xeon)."]}